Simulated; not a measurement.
{"title": "Diffusion of Ta through HfN, by Hf vacancies", "series": ["Guests in HfN, on the Hf site", "Ta in conducting nitrides, on a metal's site"], "method": "Plane-wave PAW DFT in our DFT code, in a neutral periodic cell of the ideal crystal, of fixed size, at 0 K, with no zero-point energy or spin–orbit coupling. The learned potential PET-OMat-S 1.0 proposed starting structures, and gives none of the values. r²SCAN relaxed them with quicker settings: a 2×2×2 k-mesh, a smearing of 0.2 eV, coarser grids, larger cores for a host's late metals, and plane waves that fade out around 390 eV. r²SCAN's energies are single points at those structures, on a 6×6×6 mesh (interpolated from a coarser one) with that cutoff at 510 eV and a search for lower electronic and magnetic states, and are extrapolated from a smearing of 0.1 eV to none. PBEsol, RPBE and optB86b-vdW gave single points on the coarse mesh, with spin only where r²SCAN has moments and with those structures stretched to each one's own lattice, and take r²SCAN's correction for the mesh. Tantalum has 13 valence electrons.", "search": "The potential found 3 forms and tried 31 paths between them. r²SCAN then made 4 relaxations, screened the saddles that could matter by single points, and made 2 climbing-image elastic bands, from bent starts. No saddle's vibrations were calculated. The search allows one vacancy, within 5.8 Å of the guest, and at most one host atom on a wrong site, so it leaves out clusters of vacancies. This is diffusion through the perfect lattice, while in a real film grain boundaries are often much faster.", "definitions": "The migration barrier is the highest saddle of the lowest path found on which the guest can travel without end, over the defect's lowest form. The pair has to travel as a whole, so the vacancy must also get round the guest, or leave it and come back. A binding energy is positive where the two attract. The activation energies are the highest saddle over the lone guest on its site, with and without the cost of making the vacancy, and hold at low temperature while few guests are paired. But where a vacancy costs less than the binding energy, most guests on these sites are paired in equilibrium, so the one with equilibrium vacancies counts from the pair, and equals the migration barrier. Clusters aren't allowed for. A guest that prefers another sort of site has to pay that difference too. A removed host atom goes to a reservoir at either of two limits. Each is where the host meets that pure element (hexagonal close-packed Hf; N₂ gas) or, if that comes first, where the other element's vacancies cost nothing. Each method has its own limits, which are named as in r²SCAN. These are outer bounds, which ignore antisites, the host's other compounds and any that the guest would form. A relaxation volume is by how much the defect would swell a free crystal, and directions are on the conventional cell's three axes.", "known_errors": "Against measurements, the main method's activation energies with equilibrium vacancies, taken at a pure element's chemical potential or midway between the two and not at these records' narrower limits, were 51% off on average (2.25 eV, and at worst 101% too high, for Mo in MoSi₂) for 10 cases in TiC, ZrC, NbC, NiAl, MoSi₂, TiSi₂, CoSi₂ and TiN, and 9 were too high. That misses our mark for the values. The other functionals erred alike. The cell's size and the search's limits explain a part. The rest, which wasn't tested, is probably that real samples are off stoichiometry, and diffuse by clusters of defects or along boundaries. So diffusion in a real film may be many decades faster. The barrier wasn't checked apart from the other terms. In tests, a final mesh 1.6 times as dense moved 9 barriers by 0.01 eV on average (0.4% of their size, and 0.03 eV at most), and 21 vacancies' formation energies by 0.03 eV on average (1.4% of their size, and 0.13 eV at most). Cells of twice the size moved 14 barriers by 0.09 eV on average (3.0% of their size, and 0.39 eV at most), and 12 vacancies' formation energies by 0.07 eV on average (2.3% of their size, and 0.29 eV at most). VASP in our DFT code's place moved 7 barriers by 0.01 eV on average (0.3% of their size, and 0.02 eV at most), and 4 vacancies' formation energies by 0.01 eV on average (0.3% of their size, and 0.02 eV at most). The search can miss a lower path or form. Of 53 routes that a test searched again, twice as hard and with other potentials, 4 ended with a saddle or a resting form over 0.1 eV lower, and 2 with one that much higher, by up to 23% of the barrier. Binding energies are less sure in proportion. The denser mesh moved 7 of them by 0.03 eV on average (9% of their size, and 0.06 eV at most), and the larger cells moved 10 by 0.04 eV (10%, and 0.14 eV at most).", "host": {"name": "HfN", "structure": "rock salt", "space_group": "Fm-3m (225)", "r²SCAN lattice constants, Å": [4.526, 4.526, 4.526], "r²SCAN bulk modulus, GPa": 282, "supercell": "128 sites, at least 12.8 Å from their images", "formation energy, eV per atom": {"r²SCAN": -1.88, "PBEsol": -1.88, "RPBE": -1.46, "optB86b-vdW": -1.88}, "r²SCAN mean Bader charges, e": {"Hf": 2.02, "N": -2.02}, "r²SCAN chemical potentials, in eV from the pure elements'": {"Hf-rich (where N vacancies cost nothing)": {"Hf": -0.43, "N": -3.33}, "N-rich (where Hf vacancies cost nothing)": {"Hf": -1.31, "N": -2.44}}}, "values": {"migration barrier, eV": {"r²SCAN": 4.6, "PBEsol": 4.84, "RPBE": 4.34, "optB86b-vdW": 4.68}, "vacancy's formation energy, eV": {"against pure Hf": {"r²SCAN": 1.31, "PBEsol": 2.24, "RPBE": 1.14, "optB86b-vdW": 1.97}, "Hf-rich (where N vacancies cost nothing)": {"r²SCAN": 0.89, "PBEsol": 1.9, "RPBE": 0.77, "optB86b-vdW": 1.66}, "N-rich (where Hf vacancies cost nothing)": {"r²SCAN": 0.0, "PBEsol": 0.0, "RPBE": 0.0, "optB86b-vdW": 0.0}}, "activation energy with equilibrium vacancies, eV": {"Hf-rich (where N vacancies cost nothing)": {"r²SCAN": 5.39, "PBEsol": 6.65, "RPBE": 5.01, "optB86b-vdW": 6.25}, "N-rich (where Hf vacancies cost nothing)": {"r²SCAN": 4.6, "PBEsol": 4.84, "RPBE": 4.34, "optB86b-vdW": 4.68}}, "binding energy of the lowest pair, eV": {"r²SCAN": 0.09, "PBEsol": 0.09, "RPBE": 0.09, "optB86b-vdW": 0.09}, "activation energy at a fixed concentration of vacancies, eV": {"r²SCAN": 4.51, "PBEsol": 4.75, "RPBE": 4.24, "optB86b-vdW": 4.59}, "r²SCAN binding energy of a pair 5.54 Å apart, partly with the quicker settings, eV": -0.04, "the path's highest hop that moves the guest": {"in which": "the guest moves 3.05 Å", "its top over the lowest pair, eV": {"r²SCAN": 4.6, "PBEsol": 4.84, "RPBE": 4.34, "optB86b-vdW": 4.68}}, "directions": "That barrier is for travel in all three dimensions.", "agreement": "r²SCAN, PBEsol, RPBE and optB86b-vdW put the migration barrier from 4.34 to 4.84 eV, a spread of 11% of r²SCAN's value."}, "rates": {"about": "Each is log₁₀ of a rate in s⁻¹, as ν exp(−E/kT) with that functional's energy. ν is 3.6 THz, the frequency in a sine-shaped well of the limiting hop's r²SCAN height, length and mass. That leaves out the entropy and the number of equivalent hops, which can add two or more decades, and an error of 0.1 eV is 0.75 decades at 400 °C.", "one pair's passages over the highest saddle": {"100 °C": {"r²SCAN": -49.6, "PBEsol": -52.9, "RPBE": -46.0, "optB86b-vdW": -50.7}, "400 °C": {"r²SCAN": -21.9, "PBEsol": -23.7, "RPBE": -19.9, "optB86b-vdW": -22.5}, "800 °C": {"r²SCAN": -9.0, "PBEsol": -10.2, "RPBE": -7.8, "optB86b-vdW": -9.4}}}, "the lowest form, in r²SCAN": {"form": "The guest is on a site of Hf, 0.11 Å from its centre. Empty site: Hf (4.6 Å from the guest).", "guest's nearest atoms' distances, Å": {"N": [2.23, 2.26, 2.26, 2.27, 2.27, 2.27]}, "guest's Bader charge, e": 1.74, "guest's Bader volume, Å³": 12.3, "guest's moment, μB": 0.0, "relaxation volume, Å³": -4.8, "atoms around the guest (x y z from it, Å)": "N -2.23 0.01 0.01; N 0.14 0.01 -2.26; N 0.14 -2.26 0.01; N 2.27 0.00 0.01; N 0.14 2.27 0.01; N 0.13 0.01 2.27; Hf -2.13 0.01 -2.23; Hf -2.13 -2.23 0.01; Hf -2.13 2.25 0.01; Hf -2.13 0.00 2.25; Hf 0.11 -2.24 -2.23; Hf 0.10 2.25 -2.23; Hf 0.10 -2.24 2.25; Hf 0.10 2.24 2.25; Hf 2.41 0.00 -2.19; Hf 2.41 -2.19 0.01; Hf 2.42 2.20 0.01; Hf 2.41 0.01 2.20"}, "the highest saddle, in r²SCAN": {"on a hop in which": "the guest moves 3.05 Å", "guest's nearest atoms' distances, Å": {"N": [1.96, 1.96, 2.24, 2.27]}, "guest's Bader charge, e": 1.76, "guest's Bader volume, Å³": 13.9, "guest's moment, μB": 0.24, "relaxation volume, Å³": 3.4, "atoms around the guest (x y z from it, Å)": "N 0.41 -1.33 1.38; N 0.41 1.38 -1.33; N -1.71 -1.03 -1.03; N -1.69 1.07 1.07; Hf -1.99 1.26 -1.22; Hf -1.99 -1.22 1.26; Hf 2.63 -1.07 1.12; Hf 2.63 1.12 -1.07; N 2.70 -1.13 -1.13; N 2.70 1.17 1.17"}, "path": {"about": "Energies here are r²SCAN's with the quicker settings, over form A, which is the lowest with the final ones. These hops can be repeated without end, and each round advances the guest by 1.6 Å along [1 -1 0] on average.", "forms": {"A": {"energy, eV": 0.0, "form": "The guest is on a site of Hf, 0.11 Å from its centre. Empty site: Hf (4.6 Å from the guest)."}, "B": {"energy, eV": 0.08, "form": "The guest is on a site of Hf, 0.07 Å from its centre. Empty site: Hf (3.1 Å from the guest)."}}, "hops": [{"from": "B", "to": "B", "in which": "the guest moves 3.05 Å", "top, eV": 4.68}, {"from": "B", "to": "B", "in which": "an atom of Hf moves 3.01 Å", "top, eV": 4.38}]}, "run_times": ["r²SCAN relaxation of the perfect supercell, in our DFT code (128 atoms): 129 s on 16 vCPUs (AMD EPYC).", "r²SCAN single points at the full cutoff, on the fine mesh with a search for lower electronic states, and on the coarse mesh, in our DFT code (128 atoms): 49 s on one H100.", "single points in PBEsol, RPBE, optB86b-vdW, in our DFT code, 3 runs (127 to 128 atoms): 206 to 349 s each on 8 vCPUs (AMD EPYC).", "relaxations of a reference crystal or molecule in each functional, in our DFT code, 8 runs (1 to 2 atoms): 5 to 22 s each on 8 vCPUs (AMD EPYC).", "a search for forms and paths with the learned potential PET-OMat-S 1.0, which only proposes structures (127 atoms): 448 s on 8 vCPUs (AMD EPYC).", "a stretch of the search for the lowest path, which is many r²SCAN relaxations and elastic bands, in our DFT code, 2 runs (127 atoms): 1,315 to 4,107 s each on 16 vCPUs (AMD EPYC).", "r²SCAN single points at the full cutoff, on the fine mesh with a search for lower electronic states, and on the coarse mesh, in our DFT code, 5 runs (127 to 128 atoms): 799 to 1,953 s each on 32 vCPUs (AMD EPYC 9755, Intel Xeon).", "single points in PBEsol, RPBE, optB86b-vdW, in our DFT code (127 atoms): 1,608 s on 16 vCPUs (AMD EPYC).", "a search for single sites' forms with the learned potential PET-OMat-S 1.0, which only proposes structures, 2 runs (127 to 128 atoms): 80 to 274 s each on 4 vCPUs (AMD EPYC, Intel Xeon).", "r²SCAN relaxations of one site, in our DFT code, 2 runs (127 to 128 atoms): 121 to 398 s each on 8 vCPUs (AMD EPYC)."]}